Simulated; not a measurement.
{"formula": "Ag2Ru2O7", "space_group": "C2/m", "property": "band gap and magnetic moments under pressure", "method": {"name": "r²SCAN, from cells of slightly less and more volume with the shape and atoms relaxed, at 0 K", "program": "dft", "known_error": "In our tests of r²SCAN on nine mostly stiff crystals without moments, the gap's dE/d ln V was on average 1.0 eV from the measured one and its dE/dP 7 meV per GPa, though a soft crystal's error per GPa can be many times that, and those tests say nothing of a magnet's slopes."}, "notes": ["The remaining notes are on the crystal's structure and ground state.", "r²SCAN can choose the wrong magnetic order, or give one to a crystal that really has none."], "caution": "The crystal's structure or ground state is in some doubt; see the notes after the results.", "values": {"gap_slope_with_pressure_meV_per_GPa": -33.1, "gap_slope_with_log_volume_eV": 1.89, "least_direct_gap_slope_with_log_volume_eV": 1.56, "log_moment_slope_with_log_volume": 0.9, "hydrostatic_bulk_modulus_GPa": 57.2}, "structure": {"cell": {"a": 6.342, "b": 9.671, "c": 5.59, "beta": 99.81}, "sites": [["Ag", "4g", 0, 0.3124, 0], ["Ru", "4i", 0.2581, 0, 0.3872], ["O", "2c", 0, 0, 0.5], ["O", "4i", 0.4268, 0, 0.6894], ["O", "8j", 0.2261, 0.1532, 0.2147]], "relaxed_in": "r²SCAN", "starting_structure": "a calculated one from the Alexandria database"}, "ground_state": {"method": "r²SCAN", "program": "dft", "energy_above_hull_meV_per_atom": 40, "band_gap_eV": 0.38, "magnetic_order": "antiferromagnetic"}, "notes_on_the_results": {"notes": ["With 1% less and more volume (steps of 0.01 in ln V), and the shape and atoms relaxed, in the same magnetic order, the pressure changes by +0.59 and −0.55 GPa, which is a bulk modulus of 57.2 GPa. Each 1% of volume changes a by −0.01%, b by 0.89% and c by 0.11%, and the angles too.", "The r²SCAN gap changes by −19 meV when squeezed and by +19 meV when stretched, so dE/d ln V is 1.89 eV and dE/dP is −33.1 meV per GPa.", "The least direct gap changes by −15 meV when squeezed and by +16 meV when stretched, so its dE/d ln V is 1.56 eV and its dE/dP is −27.3 meV per GPa.", "The integral of the spin density's size, which is 0.24 μB per atom, changes by −0.92% when squeezed and by +0.88% when stretched, so d ln m/d ln V is 0.90.", "The remaining notes are on the crystal's structure and ground state.", "The crystal lies 40 meV per atom above another structure of this formula, one built by analogy with a form of Ag₂Ir₂O₇, in space group Fd-3m.", "Without a U, the gap in r²SCAN of a compound with moments on an open d shell can be several times too narrow.", "The ground state leaves out spin–orbit coupling, which is strong on Ru, and can change or remove the moments, and with them the order and any gap."]}, "run_times": {"this_property": ["r²SCAN relaxation in a fixed cell, 9 runs (22 atoms, 120 k-points, spin-polarised): from 20 s (1 step) to 48 s (5 steps) on 16 vCPUs (AMD EPYC), summing to 5.4 min.", "r²SCAN single point with band energies, 3 runs (22 atoms, 120 k-points, bands at 53 k-points, spin-polarised): 22 to 30 s each on 16 vCPUs (AMD EPYC), summing to 80 s.", "Together these used 1.8 vCPU-hours."]}}